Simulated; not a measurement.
{"formula": "Cs2Zr(AsO4)2", "space_group": "P-3", "property": "electric field gradients and quadrupole couplings", "method": {"name": "r²SCAN", "program": "dft", "known_error": "In our tests on 74 crystals, 83 quadrupole couplings of various elements lay typically 10% from the measured ones, and within 25% four times in five, though small ones can be far off."}, "notes": ["The gradients are for atoms at rest. Vzz is the tensor's principal value of largest size. A coupling is the size of eQVzz/h, for the isotope's tabulated quadrupole moment Q (Stone, IAEA, INDC(NDS)-0833, 2021). A site's number counts its element's sites in the structure's order.", "The remaining notes are on the crystal's structure and ground state.", "The gap in r²SCAN is typically 20 to 30% too narrow, by our tests."], "structure": {"cell": {"a": 5.496, "c": 9.89}, "sites": [["Cs", "2d", "1/3", "2/3", 0.3512], ["Zr", "1a", 0, 0, 0], ["As", "2d", "1/3", "2/3", 0.8222], ["O", "2d", "1/3", "2/3", 0.654], ["O", "6g", 0.0886, 0.3449, 0.8784]], "relaxed_in": "r²SCAN", "starting_structure": "a guess, made by putting other elements into another crystal's structure, and relaxing or resizing it with learned potentials"}, "values": {"sites": {"Cs": {"Vzz_1e21_V_per_m2": -2.72, "asymmetry": 0.0, "isotope": "133Cs", "quadrupole_coupling_size_MHz": 0.225, "highest_NQR_line_MHz": 0.048}, "Zr": {"Vzz_1e21_V_per_m2": 1.86, "asymmetry": 0.0, "isotope": "91Zr", "quadrupole_coupling_size_MHz": 7.91, "highest_NQR_line_MHz": 2.37}, "As": {"Vzz_1e21_V_per_m2": -5.97, "asymmetry": 0.0, "Vzz_axis": "along c (towards a neighbouring O)", "isotope": "75As", "quadrupole_coupling_size_MHz": 44.9, "highest_NQR_line_MHz": 22.5}, "O1": {"Vzz_1e21_V_per_m2": 13.4, "asymmetry": 0.0, "isotope": "17O", "quadrupole_coupling_size_MHz": 8.28, "highest_NQR_line_MHz": 2.48}, "O2": {"Vzz_1e21_V_per_m2": 12.4, "asymmetry": 0.07, "isotope": "17O", "quadrupole_coupling_size_MHz": 7.67, "highest_NQR_line_MHz": 2.3}}}, "ground_state": {"method": "r²SCAN", "program": "dft", "energy_above_hull_meV_per_atom": 0, "magnetic_order": "none"}, "notes_on_the_results": {"notes": ["By Löwdin's projections, As's p orbital along the axis of Vzz holds 0.66 electrons, and the two across it 0.67 each on average. These counts move charge from anions to cations, so they compare only between sites with like neighbours, and to about 0.03 electron. In our tests an imbalance of under 0.2 electron followed the gradient poorly."]}, "run_times": {"this_property": ["r²SCAN single point with electric field gradients (13 atoms, 196 k-points): 25 s on 4 vCPUs (Intel Xeon).", "r²SCAN single point (13 atoms, 196 k-points): 58 s on 4 vCPUs (Intel Xeon).", "Together these used 5.5 vCPU-minutes."]}}